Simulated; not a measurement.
{"material": "amorphous Al₂Si₂O₇ on 4H-SiC", "family": "amorphous insulators on GaN and silicon carbide", "design": {"channel": "4H-SiC", "host": "Al", "guest": "Si", "share": 0.5, "nitrogen": 0}, "what": "one periodic stack of amorphous Al₂Si₂O₇ and 4H-SiC(0001), with two interfaces", "formula": "Al20C120H24O82Si140", "method": "Quenched from the melt with the learned potential PET-MAD, and partly relaxed in r²SCAN with the channel's inner planes held. The barriers use this stack's line-up, HSE06 edges for the channel, and dielectric-dependent PBE0 edges for the vibrating glass. The channel is two mirrored halves, whose backs are capped with hydrogen and face each other across a gap.", "check_against_measurements": {"summary": "Barriers for holes were compared with 18 photoemission values from three groups, mostly of simple oxides on GaN. A change of insulator within one group's values was 0.63 eV off, against 1.03 eV for predicting no change, but among the metal oxides alone it was hardly better than predicting no change. Barriers for electrons failed the same check (1.6 eV off, no better than no change), and oxynitrides, the interface's own dipole and the other properties are unchecked.", "properties": {"barrier for holes": {"bar": "missed, with an error in a change of 0.63 eV, where 0.5 was allowed and predicting no change gives 1.03", "least_change_taken_as_resolved": "0.65 eV"}}, "failed": {"barrier for electrons": "an error in a change of 1.63 eV, against a bar of 0.50 and 1.60 for predicting no change"}}, "known_limit": "Against 12 measured cases on GaN and SiC, ten of this method's conduction edges were within about 0.8 eV, as often high as low. MgO's was about 3 eV too low, and that of an oxide of Al and Ti 1.5 eV too high. So a change in the barrier for electrons between insulators was no better than predicting none.", "caveats": ["By our own rule, a cell is partly crystallised if its cations' strongest Bragg peak is over half a perfect crystal's. Glassy ones have 0.15 to 0.4 of it, and some lie between.", "The hybrid's gaps of these glasses can miss those of real films by about 2 eV either way. Silica's is 9.9 eV against a measured 8.9 (Afanas'ev and Stesmans, 2000), and MgO's barriers on GaN are 2.3 eV for holes and 0.1 for electrons, against a measured 1.2 and 2.8 (Supardan and colleagues, 2019)."], "against_photoemission": "This very pair wasn't compared. In the check's Al₂O₃ on 4H-SiC, the insulator's conduction edge over the channel's valence edge is 0.82 eV below one group's measured value, and the barrier for holes is 0.71 eV above one group's measured value. In the check's Al₂Hf₂O₇ on 4H-SiC, the insulator's conduction edge over the channel's valence edge is 0.24 eV below one group's measured value, and the barrier for holes is 1.01 eV above one group's measured value. In the check's SiO₂ on 4H-SiC, the insulator's conduction edge over the channel's valence edge is 0.13 eV above one group's measured value, and the barrier for holes is 0.88 eV above one group's measured value. This design may miss by another amount.", "quench_ps": 13.8, "partly_crystallised": false, "strongest_bragg_peak_of_the_cations": 0.176, "barriers_ev": {"electrons": 1.843, "holes": 3.574}, "r2scan_gap_at_one_k_point_ev": 2.616, "largest_force_left_ev_angstrom": 0.091, "structure_from_learned_potential": {"lattice_angstrom": [[9.228, 5.328, 0.0], [-9.228, 5.328, 0.0], [0.0, 0.0, 46.126]], "sites_fractional": [["Si", 0.9999, 0.5039, 0.5935], ["Si", 0.1684, 0.8439, 0.5954], ["Si", 0.9935, 0.004, 0.5955], ["Si", 0.1662, 0.3367, 0.5941], ["Si", 0.3275, 0.6641, 0.5945], ["Si", 0.3369, 0.1728, 0.5941], ["Si", 0.5042, 0.5068, 0.5949], ["Si", 0.6632, 0.8353, 0.5938], ["Si", 0.4993, 0.0023, 0.5934], ["Si", 0.671, 0.3375, 0.5936], ["Si", 0.8372, 0.6744, 0.5946], ["Si", 0.8297, 0.1661, 0.5937], ["C", 0.1662, 0.6727, 0.5813], ["C", 0.3346, 0.0052, 0.5805], ["C", 0.1664, 0.1696, 0.5819], ["C", 0.3338, 0.5022, 0.5807], ["C", 0.4939, 0.8315, 0.5811], ["C", 0.5035, 0.3389, 0.581], ["C", 0.6688, 0.6715, 0.5806], ["C", 0.8292, 0.0014, 0.5796], ["C", 0.6655, 0.1688, 0.58], ["C", 0.8351, 0.5053, 0.5807], ["C", 0.0022, 0.8408, 0.5811], ["C", 0.9981, 0.3347, 0.5806], ["Si", 0.1667, 0.6682, 0.5398], ["Si", 0.3332, 0.0007, 0.5396], ["Si", 0.1663, 0.1669, 0.5401], ["Si", 0.3336, 0.5005, 0.5397], ["Si", 0.4985, 0.8324, 0.5397], ["Si", 0.5006, 0.3343, 0.5398], ["Si", 0.6673, 0.6676, 0.5398], ["Si", 0.8327, 1.0, 0.5394], ["Si", 0.6664, 0.1668, 0.5393], ["Si", 0.8337, 0.501, 0.5396], ["Si", 0.0004, 0.8349, 0.54], ["Si", 0.9994, 0.3332, 0.5396], ["C", 0.1667, 0.5, 0.526], ["C", 0.3333, 0.8333, 0.526], ["C", 0.1667, 1.0, 0.526], ["C", 0.3333, 0.3333, 0.526], ["C", 0.5, 0.6667, 0.526], ["C", 0.5, 0.1667, 0.526], ["C", 0.6667, 0.5, 0.526], ["C", 0.8333, 0.8333, 0.526], ["C", 0.6667, 1.0, 0.526], ["C", 0.8333, 0.3333, 0.526], ["C", 0.0, 0.6667, 0.526], ["C", 0.0, 0.1667, 0.526], ["Si", 0.1667, 0.5, 0.4849], ["Si", 0.3333, 0.8333, 0.4849], ["Si", 0.1667, 1.0, 0.4849], ["Si", 0.3333, 0.3333, 0.4849], ["Si", 0.5, 0.6667, 0.4849], ["Si", 0.5, 0.1667, 0.4849], ["Si", 0.6667, 0.5, 0.4849], ["Si", 0.8333, 0.8333, 0.4849], ["Si", 0.6667, 1.0, 0.4849], ["Si", 0.8333, 0.3333, 0.4849], ["Si", 0.0, 0.6667, 0.4849], ["Si", 0.0, 0.1667, 0.4849], ["C", 0.1667, 0.6667, 0.4713], ["C", 0.3333, 0.0, 0.4713], ["C", 0.1667, 0.1667, 0.4713], ["C", 0.3333, 0.5, 0.4713], ["C", 0.5, 0.8333, 0.4713], ["C", 0.5, 0.3333, 0.4713], ["C", 0.6667, 0.6667, 0.4713], ["C", 0.8333, 0.0, 0.4713], ["C", 0.6667, 0.1667, 0.4713], ["C", 0.8333, 0.5, 0.4713], ["C", 0.0, 0.8333, 0.4713], ["C", 0.0, 0.3333, 0.4713], ["Si", 0.1667, 0.6667, 0.4303], ["Si", 0.3333, 0.0, 0.4303], ["Si", 0.1667, 0.1667, 0.4303], ["Si", 0.3333, 0.5, 0.4303], ["Si", 0.5, 0.8333, 0.4303], ["Si", 0.5, 0.3333, 0.4303], ["Si", 0.6667, 0.6667, 0.4303], ["Si", 0.8333, 0.0, 0.4303], ["Si", 0.6667, 0.1667, 0.4303], ["Si", 0.8333, 0.5, 0.4303], ["Si", 0.0, 0.8333, 0.4303], ["Si", 0.0, 0.3333, 0.4303], ["C", 1.0, 0.5, 0.4168], ["C", 0.1667, 0.8333, 0.4168], ["C", 0.0, 0.0, 0.4168], ["C", 0.1667, 0.3333, 0.4168], ["C", 0.3333, 0.6667, 0.4168], ["C", 0.3333, 0.1667, 0.4168], ["C", 0.5, 0.5, 0.4168], ["C", 0.6667, 0.8333, 0.4168], ["C", 0.5, 1.0, 0.4168], ["C", 0.6667, 0.3333, 0.4168], ["C", 0.8333, 0.6667, 0.4168], ["C", 0.8333, 0.1667, 0.4168], ["Si", 1.0, 0.5, 0.3758], ["Si", 0.1667, 0.8333, 0.3758], ["Si", 0.0, 0.0, 0.3758], ["Si", 0.1667, 0.3333, 0.3758], ["Si", 0.3333, 0.6667, 0.3758], ["Si", 0.3333, 0.1667, 0.3758], ["Si", 0.5, 0.5, 0.3758], ["Si", 0.6667, 0.8333, 0.3758], ["Si", 0.5, 1.0, 0.3758], ["Si", 0.6667, 0.3333, 0.3758], ["Si", 0.8333, 0.6667, 0.3758], ["Si", 0.8333, 0.1667, 0.3758], ["C", 0.1667, 0.6667, 0.3621], ["C", 0.3333, 0.0, 0.3621], ["C", 0.1667, 0.1667, 0.3621], ["C", 0.3333, 0.5, 0.3621], ["C", 0.5, 0.8333, 0.3621], ["C", 0.5, 0.3333, 0.3621], ["C", 0.6667, 0.6667, 0.3621], ["C", 0.8333, 0.0, 0.3621], ["C", 0.6667, 0.1667, 0.3621], ["C", 0.8333, 0.5, 0.3621], ["C", 0.0, 0.8333, 0.3621], ["C", 0.0, 0.3333, 0.3621], ["H", 0.1667, 0.6667, 0.3389], ["H", 0.3333, 0.0, 0.3389], ["H", 0.1667, 0.1667, 0.3389], ["H", 0.3333, 0.5, 0.3389], ["H", 0.5, 0.8333, 0.3389], ["H", 0.5, 0.3333, 0.3389], ["H", 0.6667, 0.6667, 0.3389], ["H", 0.8333, 0.0, 0.3389], ["H", 0.6667, 0.1667, 0.3389], ["H", 0.8333, 0.5, 0.3389], ["H", 0.0, 0.8333, 0.3389], ["H", 0.0, 0.3333, 0.3389], ["Si", 0.0077, 0.5049, 0.0033], ["Si", 0.1619, 0.8324, 0.0004], ["Si", 0.9972, 0.0009, 0.0003], ["Si", 0.1664, 0.3339, 0.0007], ["Si", 0.3357, 0.671, 0.0008], ["Si", 0.3323, 0.1674, 0.9997], ["Si", 0.5018, 0.5053, 0.0016], ["Si", 0.6702, 0.8359, 0.0016], ["Si", 0.4923, 0.9881, 0.9966], ["Si", 0.6696, 0.3415, 0.9964], ["Si", 0.8366, 0.6726, 0.0024], ["Si", 0.8394, 0.1717, 0.9987], ["C", 0.1708, 0.6726, 0.0152], ["C", 0.3322, 0.9994, 0.012], ["C", 0.1667, 0.1672, 0.0136], ["C", 0.3334, 0.5016, 0.0135], ["C", 0.5024, 0.8343, 0.0144], ["C", 0.5026, 0.3362, 0.0127], ["C", 0.668, 0.6678, 0.015], ["C", 0.8339, 0.005, 0.0141], ["C", 0.6646, 0.1674, 0.0085], ["C", 0.8346, 0.5012, 0.0129], ["C", 0.0009, 0.837, 0.0151], ["C", 0.0012, 0.3347, 0.0148], ["Si", 0.1679, 0.6683, 0.0554], ["Si", 0.3332, 0.9996, 0.0538], ["Si", 0.1666, 0.1665, 0.0545], ["Si", 0.3332, 0.5002, 0.0547], ["Si", 0.5003, 0.834, 0.0547], ["Si", 0.501, 0.3337, 0.0542], ["Si", 0.6667, 0.6668, 0.0554], ["Si", 0.8335, 0.0014, 0.0547], ["Si", 0.6657, 0.1666, 0.0529], ["Si", 0.8325, 0.4992, 0.0546], ["Si", 0.0006, 0.8344, 0.0553], ["Si", 0.0, 0.3328, 0.0552], ["C", 0.1667, 0.5, 0.0681], ["C", 0.3333, 0.8333, 0.0681], ["C", 0.1667, 1.0, 0.0681], ["C", 0.3333, 0.3333, 0.0681], ["C", 0.5, 0.6667, 0.0681], ["C", 0.5, 0.1667, 0.0681], ["C", 0.6667, 0.5, 0.0681], ["C", 0.8333, 0.8333, 0.0681], ["C", 0.6667, 1.0, 0.0681], ["C", 0.8333, 0.3333, 0.0681], ["C", 0.0, 0.6667, 0.0681], ["C", 0.0, 0.1667, 0.0681], ["Si", 0.1667, 0.5, 0.1092], ["Si", 0.3333, 0.8333, 0.1092], ["Si", 0.1667, 1.0, 0.1092], ["Si", 0.3333, 0.3333, 0.1092], ["Si", 0.5, 0.6667, 0.1092], ["Si", 0.5, 0.1667, 0.1092], ["Si", 0.6667, 0.5, 0.1092], ["Si", 0.8333, 0.8333, 0.1092], ["Si", 0.6667, 1.0, 0.1092], ["Si", 0.8333, 0.3333, 0.1092], ["Si", 0.0, 0.6667, 0.1092], ["Si", 0.0, 0.1667, 0.1092], ["C", 0.1667, 0.6667, 0.1228], ["C", 0.3333, 0.0, 0.1228], ["C", 0.1667, 0.1667, 0.1228], ["C", 0.3333, 0.5, 0.1228], ["C", 0.5, 0.8333, 0.1228], ["C", 0.5, 0.3333, 0.1228], ["C", 0.6667, 0.6667, 0.1228], ["C", 0.8333, 0.0, 0.1228], ["C", 0.6667, 0.1667, 0.1228], ["C", 0.8333, 0.5, 0.1228], ["C", 0.0, 0.8333, 0.1228], ["C", 0.0, 0.3333, 0.1228], ["Si", 0.1667, 0.6667, 0.1638], ["Si", 0.3333, 0.0, 0.1638], ["Si", 0.1667, 0.1667, 0.1638], ["Si", 0.3333, 0.5, 0.1638], ["Si", 0.5, 0.8333, 0.1638], ["Si", 0.5, 0.3333, 0.1638], ["Si", 0.6667, 0.6667, 0.1638], ["Si", 0.8333, 0.0, 0.1638], ["Si", 0.6667, 0.1667, 0.1638], ["Si", 0.8333, 0.5, 0.1638], ["Si", 0.0, 0.8333, 0.1638], ["Si", 0.0, 0.3333, 0.1638], ["C", 1.0, 0.5, 0.1773], ["C", 0.1667, 0.8333, 0.1773], ["C", 0.0, 0.0, 0.1773], ["C", 0.1667, 0.3333, 0.1773], ["C", 0.3333, 0.6667, 0.1773], ["C", 0.3333, 0.1667, 0.1773], ["C", 0.5, 0.5, 0.1773], ["C", 0.6667, 0.8333, 0.1773], ["C", 0.5, 1.0, 0.1773], ["C", 0.6667, 0.3333, 0.1773], ["C", 0.8333, 0.6667, 0.1773], ["C", 0.8333, 0.1667, 0.1773], ["Si", 1.0, 0.5, 0.2183], ["Si", 0.1667, 0.8333, 0.2183], ["Si", 0.0, 0.0, 0.2183], ["Si", 0.1667, 0.3333, 0.2183], ["Si", 0.3333, 0.6667, 0.2183], ["Si", 0.3333, 0.1667, 0.2183], ["Si", 0.5, 0.5, 0.2183], ["Si", 0.6667, 0.8333, 0.2183], ["Si", 0.5, 1.0, 0.2183], ["Si", 0.6667, 0.3333, 0.2183], ["Si", 0.8333, 0.6667, 0.2183], ["Si", 0.8333, 0.1667, 0.2183], ["C", 0.1667, 0.6667, 0.232], ["C", 0.3333, 0.0, 0.232], ["C", 0.1667, 0.1667, 0.232], ["C", 0.3333, 0.5, 0.232], ["C", 0.5, 0.8333, 0.232], ["C", 0.5, 0.3333, 0.232], ["C", 0.6667, 0.6667, 0.232], ["C", 0.8333, 0.0, 0.232], ["C", 0.6667, 0.1667, 0.232], ["C", 0.8333, 0.5, 0.232], ["C", 0.0, 0.8333, 0.232], ["C", 0.0, 0.3333, 0.232], ["H", 0.1667, 0.6667, 0.2552], ["H", 0.3333, 0.0, 0.2552], ["H", 0.1667, 0.1667, 0.2552], ["H", 0.3333, 0.5, 0.2552], ["H", 0.5, 0.8333, 0.2552], ["H", 0.5, 0.3333, 0.2552], ["H", 0.6667, 0.6667, 0.2552], ["H", 0.8333, 0.0, 0.2552], ["H", 0.6667, 0.1667, 0.2552], ["H", 0.8333, 0.5, 0.2552], ["H", 0.0, 0.8333, 0.2552], ["H", 0.0, 0.3333, 0.2552], ["Si", 0.6781, 0.2485, 0.8132], ["O", 0.0844, 0.0167, 0.786], ["O", 0.3552, 0.2705, 0.7356], ["Si", 0.3868, 0.2065, 0.6631], ["Si", 0.4338, 0.4192, 0.8869], ["Al", 0.8936, 0.2653, 0.7616], ["O", 0.6772, 0.8241, 0.9671], ["O", 0.6513, 0.9948, 0.6709], ["O", 0.3836, 0.8006, 0.8145], ["O", 0.5071, 0.5602, 0.719], ["Si", 0.4504, 0.9523, 0.7977], ["O", 0.2947, 0.4224, 0.8988], ["O", 0.7815, 0.2949, 0.8414], ["O", 0.5101, 0.9435, 0.7649], ["O", 0.0192, 0.1577, 0.9192], ["O", 0.1332, 0.8117, 0.9646], ["O", 0.203, 0.7056, 0.765], ["Si", 0.906, 0.71, 0.8313], ["O", 0.8101, 0.3172, 0.6764], ["O", 0.9978, 0.8634, 0.9193], ["Al", 0.4877, 0.8458, 0.6551], ["Si", 0.3883, 0.2599, 0.8268], ["O", 0.9661, 0.0083, 0.6297], ["Al", 0.2321, 0.6631, 0.7981], ["O", 0.4095, 0.3214, 0.8592], ["O", 0.6625, 0.7882, 0.7782], ["Al", 0.7406, 0.4807, 0.9198], ["Al", 0.742, 0.7455, 0.8851], ["O", 0.2815, 0.9598, 0.7301], ["O", 0.787, 0.6642, 0.8054], ["Al", 0.5245, 0.5319, 0.6668], ["O", 0.2563, 0.0574, 0.6794], ["O", 0.6189, 0.8274, 0.8633], ["Al", 0.6569, 0.9137, 0.7567], ["O", 0.5077, 0.002, 0.6291], ["Al", 0.8781, 0.9887, 0.7064], ["O", 0.8467, 0.6889, 0.967], ["O", 0.3391, 0.6276, 0.8605], ["O", 0.9229, 0.151, 0.6876], ["O", 0.9501, 0.6044, 0.928], ["O", 0.3061, 0.323, 0.8064], ["Si", 0.2192, 0.3887, 0.7892], ["Si", 0.0703, 0.5529, 0.9354], ["O", 0.3056, 0.6432, 0.6321], ["O", 0.9847, 0.9904, 0.9658], ["O", 0.4629, 0.9155, 0.9103], ["O", 0.8636, 0.7762, 0.8583], ["Al", 0.2413, 0.0892, 0.7211], ["O", 0.0454, 0.0454, 0.7275], ["O", 0.0586, 0.2629, 0.7763], ["O", 0.2639, 0.092, 0.8317], ["O", 0.5134, 0.3744, 0.9126], ["O", 0.5564, 0.5841, 0.8744], ["Al", 0.4792, 0.3379, 0.9493], ["Al", 0.3272, 0.8369, 0.7419], ["O", 0.7079, 0.556, 0.6758], ["Al", 0.7069, 0.3967, 0.6651], ["O", 0.7785, 0.2909, 0.7842], ["O", 0.5645, 0.5029, 0.7702], ["O", 0.3124, 0.4694, 0.7605], ["Al", 0.6601, 0.1462, 0.6516], ["Si", 0.1796, 0.9749, 0.8061], ["O", 0.5091, 0.6942, 0.6754], ["O", 0.0726, 0.8157, 0.8195], ["O", 0.0192, 0.5062, 0.6293], ["Al", 0.8101, 0.992, 0.6495], ["O", 0.8411, 0.8754, 0.6763], ["Si", 0.3995, 0.7959, 0.9377], ["O", 0.6524, 0.845, 0.6292], ["Al", 0.5935, 0.8781, 0.8984], ["Al", 0.0101, 0.0853, 0.7632], ["O", 0.3434, 0.185, 0.9645], ["Al", 0.6142, 0.6793, 0.9434], ["Si", 0.9465, 0.3142, 0.6929], ["O", 0.8719, 0.1909, 0.9634], ["O", 0.544, 0.2189, 0.6713], ["Si", 0.8829, 0.4348, 0.8618], ["O", 0.8333, 0.0704, 0.7568], ["O", 0.9401, 0.3392, 0.7272], ["O", 0.7665, 0.8967, 0.9087], ["O", 0.3197, 0.9835, 0.7899], ["O", 0.4613, 0.9403, 0.9626], ["O", 0.1577, 0.331, 0.9654], ["O", 0.1808, 0.4904, 0.8079], ["Si", 0.4968, 0.6693, 0.8506], ["O", 0.2236, 0.6609, 0.9191], ["O", 0.0399, 0.4603, 0.8702], ["Si", 0.0204, 0.2644, 0.9429], ["O", 0.6905, 0.3302, 0.6289], ["O", 0.3983, 0.351, 0.6757], ["O", 0.0306, 0.3967, 0.9232], ["O", 0.5478, 0.2928, 0.8148], ["O", 0.5845, 0.0722, 0.8157], ["O", 0.5134, 0.5175, 0.6295], ["Si", 0.5282, 0.7197, 0.7105], ["Si", 0.2037, 0.8764, 0.6658], ["O", 0.4983, 0.7205, 0.9235], ["O", 0.8493, 0.6793, 0.6292], ["O", 0.1649, 0.3589, 0.6296], ["O", 0.1802, 0.8689, 0.6305], ["O", 0.7176, 0.6366, 0.9184], ["O", 0.3322, 0.8438, 0.6724], ["O", 0.8112, 0.1501, 0.6295], ["O", 0.0998, 0.4436, 0.6777], ["O", 0.3483, 0.1788, 0.6293], ["O", 0.0436, 0.779, 0.6792], ["Al", 0.874, 0.7357, 0.6648], ["O", 0.4165, 0.7574, 0.7242], ["Si", 0.1493, 0.4898, 0.6441], ["Si", 0.4342, 0.4393, 0.7456], ["Si", 0.9875, 0.7613, 0.945], ["O", 0.661, 0.3701, 0.9589], ["O", 0.6896, 0.8594, 0.7215], ["O", 0.032, 0.5163, 0.9689], ["Si", 0.6354, 0.6412, 0.7927], ["Al", 0.2079, 0.5182, 0.8858], ["O", 0.9117, 0.5699, 0.8413], ["Al", 0.9351, 0.9803, 0.9287], ["O", 0.5103, 0.5101, 0.9647], ["O", 0.3348, 0.6744, 0.9658], ["O", 0.5237, 0.6167, 0.8197], ["O", 0.7818, 0.4187, 0.8895]]}, "structure_after_r2scan": {"lattice_angstrom": [[9.228, 5.328, 0.0], [-9.228, 5.328, 0.0], [0.0, 0.0, 46.126]], "sites_fractional": [["Si", 0.9989, 0.499, 0.5937], ["Si", 0.1668, 0.838, 0.5949], ["Si", 0.9918, 0.9984, 0.5955], ["Si", 0.1651, 0.3319, 0.5937], ["Si", 0.326, 0.6587, 0.5943], ["Si", 0.3353, 0.1669, 0.5941], ["Si", 0.5024, 0.5008, 0.5942], ["Si", 0.6612, 0.8297, 0.5936], ["Si", 0.4977, 0.9969, 0.5933], ["Si", 0.6695, 0.332, 0.5938], ["Si", 0.8354, 0.6692, 0.5944], ["Si", 0.8281, 0.1608, 0.5938], ["C", 0.1649, 0.6678, 0.5812], ["C", 0.3333, 0.0003, 0.5804], ["C", 0.1652, 0.1648, 0.5821], ["C", 0.3326, 0.4977, 0.5805], ["C", 0.4927, 0.827, 0.5808], ["C", 0.5018, 0.3333, 0.581], ["C", 0.6674, 0.6669, 0.5804], ["C", 0.8279, 0.9969, 0.5797], ["C", 0.6644, 0.1642, 0.58], ["C", 0.8337, 0.5004, 0.5809], ["C", 0.0007, 0.8361, 0.581], ["C", 0.9966, 0.3301, 0.5807], ["Si", 0.1665, 0.6673, 0.5398], ["Si", 0.3332, 0.0, 0.5396], ["Si", 0.1661, 0.166, 0.5402], ["Si", 0.3335, 0.4998, 0.5396], ["Si", 0.4981, 0.8315, 0.5396], ["Si", 0.5005, 0.3333, 0.5398], ["Si", 0.6672, 0.667, 0.5397], ["Si", 0.8324, 0.9992, 0.5394], ["Si", 0.6662, 0.1661, 0.5394], ["Si", 0.8335, 0.5001, 0.5397], ["Si", 0.0002, 0.8342, 0.54], ["Si", 0.9989, 0.3322, 0.5397], ["C", 0.1667, 0.5, 0.526], ["C", 0.3333, 0.8333, 0.526], ["C", 0.1667, 1.0, 0.526], ["C", 0.3333, 0.3333, 0.526], ["C", 0.5, 0.6667, 0.526], ["C", 0.5, 0.1667, 0.526], ["C", 0.6667, 0.5, 0.526], ["C", 0.8333, 0.8333, 0.526], ["C", 0.6667, 1.0, 0.526], ["C", 0.8333, 0.3333, 0.526], ["C", 0.0, 0.6667, 0.526], ["C", 0.0, 0.1667, 0.526], ["Si", 0.1667, 0.5, 0.4849], ["Si", 0.3333, 0.8333, 0.4849], ["Si", 0.1667, 1.0, 0.4849], ["Si", 0.3333, 0.3333, 0.4849], ["Si", 0.5, 0.6667, 0.4849], ["Si", 0.5, 0.1667, 0.4849], ["Si", 0.6667, 0.5, 0.4849], ["Si", 0.8333, 0.8333, 0.4849], ["Si", 0.6667, 1.0, 0.4849], ["Si", 0.8333, 0.3333, 0.4849], ["Si", 0.0, 0.6667, 0.4849], ["Si", 0.0, 0.1667, 0.4849], ["C", 0.1667, 0.6667, 0.4713], ["C", 0.3333, 0.0, 0.4713], ["C", 0.1667, 0.1667, 0.4713], ["C", 0.3333, 0.5, 0.4713], ["C", 0.5, 0.8333, 0.4713], ["C", 0.5, 0.3333, 0.4713], ["C", 0.6667, 0.6667, 0.4713], ["C", 0.8333, 0.0, 0.4713], ["C", 0.6667, 0.1667, 0.4713], ["C", 0.8333, 0.5, 0.4713], ["C", 0.0, 0.8333, 0.4713], ["C", 0.0, 0.3333, 0.4713], ["Si", 0.1667, 0.6667, 0.4303], ["Si", 0.3333, 0.0, 0.4303], ["Si", 0.1667, 0.1667, 0.4303], ["Si", 0.3333, 0.5, 0.4303], ["Si", 0.5, 0.8333, 0.4303], ["Si", 0.5, 0.3333, 0.4303], ["Si", 0.6667, 0.6667, 0.4303], ["Si", 0.8333, 0.0, 0.4303], ["Si", 0.6667, 0.1667, 0.4303], ["Si", 0.8333, 0.5, 0.4303], ["Si", 0.0, 0.8333, 0.4303], ["Si", 0.0, 0.3333, 0.4303], ["C", 1.0, 0.5, 0.4168], ["C", 0.1667, 0.8333, 0.4168], ["C", 0.0, 0.0, 0.4168], ["C", 0.1667, 0.3333, 0.4168], ["C", 0.3333, 0.6667, 0.4168], ["C", 0.3333, 0.1667, 0.4168], ["C", 0.5, 0.5, 0.4168], ["C", 0.6667, 0.8333, 0.4168], ["C", 0.5, 1.0, 0.4168], ["C", 0.6667, 0.3333, 0.4168], ["C", 0.8333, 0.6667, 0.4168], ["C", 0.8333, 0.1667, 0.4168], ["Si", 1.0, 0.5, 0.3758], ["Si", 0.1667, 0.8333, 0.3758], ["Si", 0.0, 0.0, 0.3758], ["Si", 0.1667, 0.3333, 0.3758], ["Si", 0.3333, 0.6667, 0.3758], ["Si", 0.3333, 0.1667, 0.3758], ["Si", 0.5, 0.5, 0.3758], ["Si", 0.6667, 0.8333, 0.3758], ["Si", 0.5, 1.0, 0.3758], ["Si", 0.6667, 0.3333, 0.3758], ["Si", 0.8333, 0.6667, 0.3758], ["Si", 0.8333, 0.1667, 0.3758], ["C", 0.1667, 0.6667, 0.3621], ["C", 0.3333, 0.0, 0.3621], ["C", 0.1667, 0.1667, 0.3621], ["C", 0.3333, 0.5, 0.3621], ["C", 0.5, 0.8333, 0.3621], ["C", 0.5, 0.3333, 0.3621], ["C", 0.6667, 0.6667, 0.3621], ["C", 0.8333, 0.0, 0.3621], ["C", 0.6667, 0.1667, 0.3621], ["C", 0.8333, 0.5, 0.3621], ["C", 0.0, 0.8333, 0.3621], ["C", 0.0, 0.3333, 0.3621], ["H", 0.1667, 0.6667, 0.3389], ["H", 0.3333, 0.0, 0.3389], ["H", 0.1667, 0.1667, 0.3389], ["H", 0.3333, 0.5, 0.3389], ["H", 0.5, 0.8333, 0.3389], ["H", 0.5, 0.3333, 0.3389], ["H", 0.6667, 0.6667, 0.3389], ["H", 0.8333, 0.0, 0.3389], ["H", 0.6667, 0.1667, 0.3389], ["H", 0.8333, 0.5, 0.3389], ["H", 0.0, 0.8333, 0.3389], ["H", 0.0, 0.3333, 0.3389], ["Si", 0.0096, 0.5042, 0.0022], ["Si", 0.1618, 0.8326, 0.0007], ["Si", 0.997, 0.0011, 0.9994], ["Si", 0.1671, 0.3322, 0.0007], ["Si", 0.3382, 0.6703, 0.0007], ["Si", 0.3322, 0.1651, 0.9999], ["Si", 0.501, 0.502, 0.0013], ["Si", 0.6694, 0.834, 0.0005], ["Si", 0.4922, 0.9881, 0.9974], ["Si", 0.6714, 0.3401, 0.997], ["Si", 0.8372, 0.6718, 0.0018], ["Si", 0.8403, 0.174, 0.9982], ["C", 0.1715, 0.6717, 0.0146], ["C", 0.3323, 0.9986, 0.0126], ["C", 0.1667, 0.1658, 0.0135], ["C", 0.3337, 0.4999, 0.0135], ["C", 0.5039, 0.8342, 0.0144], ["C", 0.5032, 0.3347, 0.0128], ["C", 0.668, 0.6663, 0.0143], ["C", 0.8333, 0.0047, 0.0131], ["C", 0.6653, 0.1669, 0.0087], ["C", 0.837, 0.5015, 0.0125], ["C", 0.0, 0.8371, 0.0148], ["C", 0.0024, 0.3349, 0.0146], ["Si", 0.168, 0.668, 0.055], ["Si", 0.3329, 0.9993, 0.0541], ["Si", 0.1663, 0.1659, 0.0544], ["Si", 0.3332, 0.4998, 0.0546], ["Si", 0.5008, 0.8339, 0.0547], ["Si", 0.501, 0.3335, 0.0542], ["Si", 0.6667, 0.6666, 0.055], ["Si", 0.8332, 0.0013, 0.0542], ["Si", 0.666, 0.1663, 0.053], ["Si", 0.8333, 0.4995, 0.0543], ["Si", 0.0002, 0.8345, 0.055], ["Si", 0.0003, 0.3329, 0.055], ["C", 0.1667, 0.5, 0.0681], ["C", 0.3333, 0.8333, 0.0681], ["C", 0.1667, 1.0, 0.0681], ["C", 0.3333, 0.3333, 0.0681], ["C", 0.5, 0.6667, 0.0681], ["C", 0.5, 0.1667, 0.0681], ["C", 0.6667, 0.5, 0.0681], ["C", 0.8333, 0.8333, 0.0681], ["C", 0.6667, 1.0, 0.0681], ["C", 0.8333, 0.3333, 0.0681], ["C", 0.0, 0.6667, 0.0681], ["C", 0.0, 0.1667, 0.0681], ["Si", 0.1667, 0.5, 0.1092], ["Si", 0.3333, 0.8333, 0.1092], ["Si", 0.1667, 1.0, 0.1092], ["Si", 0.3333, 0.3333, 0.1092], ["Si", 0.5, 0.6667, 0.1092], ["Si", 0.5, 0.1667, 0.1092], ["Si", 0.6667, 0.5, 0.1092], ["Si", 0.8333, 0.8333, 0.1092], ["Si", 0.6667, 1.0, 0.1092], ["Si", 0.8333, 0.3333, 0.1092], ["Si", 0.0, 0.6667, 0.1092], ["Si", 0.0, 0.1667, 0.1092], ["C", 0.1667, 0.6667, 0.1228], ["C", 0.3333, 0.0, 0.1228], ["C", 0.1667, 0.1667, 0.1228], ["C", 0.3333, 0.5, 0.1228], ["C", 0.5, 0.8333, 0.1228], ["C", 0.5, 0.3333, 0.1228], ["C", 0.6667, 0.6667, 0.1228], ["C", 0.8333, 0.0, 0.1228], ["C", 0.6667, 0.1667, 0.1228], ["C", 0.8333, 0.5, 0.1228], ["C", 0.0, 0.8333, 0.1228], ["C", 0.0, 0.3333, 0.1228], ["Si", 0.1667, 0.6667, 0.1638], ["Si", 0.3333, 0.0, 0.1638], ["Si", 0.1667, 0.1667, 0.1638], ["Si", 0.3333, 0.5, 0.1638], ["Si", 0.5, 0.8333, 0.1638], ["Si", 0.5, 0.3333, 0.1638], ["Si", 0.6667, 0.6667, 0.1638], ["Si", 0.8333, 0.0, 0.1638], ["Si", 0.6667, 0.1667, 0.1638], ["Si", 0.8333, 0.5, 0.1638], ["Si", 0.0, 0.8333, 0.1638], ["Si", 0.0, 0.3333, 0.1638], ["C", 1.0, 0.5, 0.1773], ["C", 0.1667, 0.8333, 0.1773], ["C", 0.0, 0.0, 0.1773], ["C", 0.1667, 0.3333, 0.1773], ["C", 0.3333, 0.6667, 0.1773], ["C", 0.3333, 0.1667, 0.1773], ["C", 0.5, 0.5, 0.1773], ["C", 0.6667, 0.8333, 0.1773], ["C", 0.5, 1.0, 0.1773], ["C", 0.6667, 0.3333, 0.1773], ["C", 0.8333, 0.6667, 0.1773], ["C", 0.8333, 0.1667, 0.1773], ["Si", 1.0, 0.5, 0.2183], ["Si", 0.1667, 0.8333, 0.2183], ["Si", 0.0, 0.0, 0.2183], ["Si", 0.1667, 0.3333, 0.2183], ["Si", 0.3333, 0.6667, 0.2183], ["Si", 0.3333, 0.1667, 0.2183], ["Si", 0.5, 0.5, 0.2183], ["Si", 0.6667, 0.8333, 0.2183], ["Si", 0.5, 1.0, 0.2183], ["Si", 0.6667, 0.3333, 0.2183], ["Si", 0.8333, 0.6667, 0.2183], ["Si", 0.8333, 0.1667, 0.2183], ["C", 0.1667, 0.6667, 0.232], ["C", 0.3333, 0.0, 0.232], ["C", 0.1667, 0.1667, 0.232], ["C", 0.3333, 0.5, 0.232], ["C", 0.5, 0.8333, 0.232], ["C", 0.5, 0.3333, 0.232], ["C", 0.6667, 0.6667, 0.232], ["C", 0.8333, 0.0, 0.232], ["C", 0.6667, 0.1667, 0.232], ["C", 0.8333, 0.5, 0.232], ["C", 0.0, 0.8333, 0.232], ["C", 0.0, 0.3333, 0.232], ["H", 0.1667, 0.6667, 0.2552], ["H", 0.3333, 0.0, 0.2552], ["H", 0.1667, 0.1667, 0.2552], ["H", 0.3333, 0.5, 0.2552], ["H", 0.5, 0.8333, 0.2552], ["H", 0.5, 0.3333, 0.2552], ["H", 0.6667, 0.6667, 0.2552], ["H", 0.8333, 0.0, 0.2552], ["H", 0.6667, 0.1667, 0.2552], ["H", 0.8333, 0.5, 0.2552], ["H", 0.0, 0.8333, 0.2552], ["H", 0.0, 0.3333, 0.2552], ["Si", 0.6562, 0.1992, 0.8128], ["O", 0.0736, 0.9713, 0.785], ["O", 0.3452, 0.2385, 0.7354], ["Si", 0.3845, 0.1907, 0.6631], ["Si", 0.4292, 0.369, 0.8857], ["Al", 0.885, 0.2259, 0.7618], ["O", 0.6722, 0.8166, 0.9657], ["O", 0.6469, 0.9786, 0.671], ["O", 0.3655, 0.7485, 0.8155], ["O", 0.4907, 0.5306, 0.7206], ["Si", 0.4342, 0.9013, 0.7988], ["O", 0.273, 0.343, 0.8945], ["O", 0.7409, 0.2552, 0.8429], ["O", 0.4942, 0.8929, 0.766], ["O", 0.9981, 0.1571, 0.9184], ["O", 0.1301, 0.814, 0.9653], ["O", 0.1858, 0.6644, 0.7653], ["Si", 0.8896, 0.6603, 0.8333], ["O", 0.8067, 0.3001, 0.6772], ["O", 0.9974, 0.8628, 0.9192], ["Al", 0.4853, 0.8293, 0.6545], ["Si", 0.3749, 0.2118, 0.8262], ["O", 0.9625, 0.9987, 0.6298], ["Al", 0.2137, 0.6162, 0.798], ["O", 0.4261, 0.2769, 0.8582], ["O", 0.6631, 0.7525, 0.7802], ["Al", 0.7454, 0.4673, 0.9214], ["Al", 0.7247, 0.7154, 0.8849], ["O", 0.2689, 0.9265, 0.7306], ["O", 0.7636, 0.6045, 0.8084], ["Al", 0.5223, 0.515, 0.6655], ["O", 0.2549, 0.0399, 0.6795], ["O", 0.5926, 0.7797, 0.8639], ["Al", 0.6478, 0.8727, 0.7583], ["O", 0.5057, 0.9917, 0.629], ["Al", 0.8649, 0.966, 0.7071], ["O", 0.8466, 0.6864, 0.9662], ["O", 0.3064, 0.5618, 0.8624], ["O", 0.9169, 0.1297, 0.6872], ["O", 0.9567, 0.6033, 0.9277], ["O", 0.2906, 0.2814, 0.8084], ["Si", 0.2037, 0.3446, 0.7905], ["Si", 0.0933, 0.5728, 0.9357], ["O", 0.3047, 0.6349, 0.632], ["O", 0.9824, 0.9957, 0.9648], ["O", 0.4894, 0.9261, 0.9117], ["O", 0.8461, 0.7299, 0.8594], ["Al", 0.2317, 0.0576, 0.7209], ["O", 0.0358, 0.0141, 0.7268], ["O", 0.0457, 0.2179, 0.7769], ["O", 0.2453, 0.0469, 0.8318], ["O", 0.5149, 0.3465, 0.9129], ["O", 0.5374, 0.5392, 0.8746], ["Al", 0.4817, 0.3274, 0.9498], ["Al", 0.3082, 0.7981, 0.7423], ["O", 0.7049, 0.5401, 0.6753], ["Al", 0.7049, 0.3806, 0.6655], ["O", 0.7661, 0.242, 0.7852], ["O", 0.5494, 0.4664, 0.7712], ["O", 0.2967, 0.4294, 0.7621], ["Al", 0.6551, 0.1297, 0.6517], ["Si", 0.1625, 0.9272, 0.8065], ["O", 0.5027, 0.6707, 0.6755], ["O", 0.0507, 0.7697, 0.8197], ["O", 0.0188, 0.499, 0.6295], ["Al", 0.8079, 0.9803, 0.6499], ["O", 0.8335, 0.8579, 0.6764], ["Si", 0.4058, 0.8036, 0.9384], ["O", 0.6477, 0.8345, 0.6291], ["Al", 0.5905, 0.8593, 0.8977], ["Al", 0.0, 0.0434, 0.763], ["O", 0.3432, 0.1776, 0.9649], ["Al", 0.6054, 0.6662, 0.9431], ["Si", 0.9426, 0.2938, 0.6932], ["O", 0.8747, 0.2072, 0.9626], ["O", 0.5412, 0.202, 0.6713], ["Si", 0.8625, 0.3834, 0.8631], ["O", 0.8241, 0.0311, 0.7554], ["O", 0.935, 0.3085, 0.728], ["O", 0.7648, 0.8807, 0.9059], ["O", 0.303, 0.9316, 0.7913], ["O", 0.4574, 0.9409, 0.9635], ["O", 0.1591, 0.3248, 0.9651], ["O", 0.1585, 0.4437, 0.8083], ["Si", 0.4688, 0.6187, 0.8522], ["O", 0.2351, 0.7137, 0.9244], ["O", 0.0015, 0.3641, 0.8674], ["Si", 0.0239, 0.2715, 0.9429], ["O", 0.6887, 0.321, 0.6291], ["O", 0.397, 0.3361, 0.6755], ["O", 0.0837, 0.4256, 0.9212], ["O", 0.5219, 0.2352, 0.81], ["O", 0.5701, 0.0228, 0.8163], ["O", 0.5102, 0.5066, 0.6287], ["Si", 0.5092, 0.687, 0.7108], ["Si", 0.2007, 0.86, 0.6652], ["O", 0.4906, 0.706, 0.9223], ["O", 0.8455, 0.6726, 0.629], ["O", 0.1633, 0.3516, 0.6293], ["O", 0.1784, 0.8587, 0.6301], ["O", 0.708, 0.6162, 0.9185], ["O", 0.3296, 0.8284, 0.6716], ["O", 0.8072, 0.1391, 0.6297], ["O", 0.094, 0.4257, 0.6778], ["O", 0.3463, 0.1663, 0.6294], ["O", 0.0403, 0.7627, 0.6785], ["Al", 0.8695, 0.7209, 0.6648], ["O", 0.3901, 0.7186, 0.7225], ["Si", 0.1471, 0.4801, 0.6444], ["Si", 0.4209, 0.4059, 0.7463], ["Si", 0.9887, 0.7599, 0.9446], ["O", 0.665, 0.3658, 0.9594], ["O", 0.6701, 0.8247, 0.7221], ["O", 0.0367, 0.5083, 0.9675], ["Si", 0.6205, 0.5996, 0.7948], ["Al", 0.168, 0.4191, 0.8829], ["O", 0.9123, 0.5298, 0.8442], ["Al", 0.9296, 0.9772, 0.9277], ["O", 0.507, 0.4992, 0.9643], ["O", 0.3489, 0.6731, 0.9659], ["O", 0.5027, 0.5766, 0.8205], ["O", 0.7867, 0.3898, 0.8932]]}, "definitions": "The barrier for holes is the channel's valence edge less the insulator's, and that for electrons is the insulator's conduction edge less the channel's. By our own rule, the glass's valence edge passes over one filled level for every 20 anions, which in oxides usually puts it 0.2 to 0.7 eV under the highest, and with nitrogen can put it further. Its conduction edge passes over up to as many empty levels that are spread over fewer than ten atoms.", "run_times": ["r²SCAN and HSE06 on the channel's crystal (8 atoms): 8 s on 16 vCPUs (Intel Xeon).", "melt, quench and vibrations of the glass with PET-MAD, 6 runs (121 atoms): 1,973 to 2,787 s each on 4 vCPUs (AMD EPYC).", "r²SCAN relaxation of the glass in the DFT code, 6 runs (121 atoms): 88 to 274 s each on 16 vCPUs (AMD EPYC).", "levels of the glass in the DFT code, once with HSE06 and twice with dielectric-dependent PBE0, 6 runs (121 atoms): 221 to 248 s each on 16 vCPUs (AMD EPYC).", "melt and quench of the insulator on the channel with PET-MAD, 10 runs (290 atoms): 1,175 to 1,760 s each on 16 vCPUs (AMD EPYC).", "r²SCAN relaxation of the stack in the DFT code, 10 runs (386 atoms): 161 to 604 s each on 16 vCPUs (AMD EPYC, Intel Xeon)."]}